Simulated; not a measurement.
{"formula": "Ca5Cu2Sn5", "space_group": "Immm", "property": "optical response and colour of a metal", "method": {"name": "r²SCAN", "program": "dft", "known_error": "In our tests on 21 metals, its reflectance near 633 nm missed the measured one by 4 percentage points in the median, but by 19 to 28 in copper, TiN and AuAl₂, and in an earlier test by 38 in VN."}, "notes": ["The spectrum is that of independent particles, without local fields or spin–orbit coupling. The free electrons' damping isn't calculated, but taken as 0.1 eV. The transitions between bands are smeared by 0.1 eV, and their lifetimes, which would smooth peaks and dips, are left out.", "A reflectance is a flat surface's at normal incidence, and the colour is that of its mirror reflection in daylight. They and ε are means over polarisations. The film is free-standing and has that mean ε, and the sunlight is AM1.5G. The sphere is far smaller than the wavelength, and a value for a range is a mean over photon energy. The dip is the lowest clear local minimum from 390 to 750 nm, and its place is only rough.", "The lowest plasmon is taken as the first energy at which ε₁ rises through zero with an ε₂ under 2, or under 5 if that zero is sharp. The strongest peak of energy loss can lie far higher. Over 8 eV ε₁ often grazes zero, so the plasmon can be many eV wide, and another zero could have counted. Its energy hasn't been tested against measurement."], "values": {"unscreened_plasma_energy_of_free_electrons_eV": 3.6, "least_unscreened_plasma_energy_over_polarisations_eV": 3.48, "polarisation_of_plasmon_and_onset": "none, as they are those of the mean ε", "lowest_plasmon_eV": 12.57, "interband_onset_eV": null, "reflectance_percent": {"450 nm": 52, "550 nm": 47, "633 nm": 44, "650 nm": 44}, "permittivity_at_633_nm": {"ε1": 6.8, "ε2": 14}, "dip_in_reflectance": {"wavelength_nm": 730, "reflectance_percent": 40}, "interband_ε2": {"0.5 eV": 37, "0.75 eV": 24, "1 eV": 24, "1.25 eV": 17, "1.5 eV": 11, "2 eV": 14, "3 eV": 14, "5 eV": 5.5}, "colour_CIELAB": {"L*": 74, "a*": 0, "b*": -5, "C*": 5}, "sunlight_absorbed_by_an_opaque_piece_percent": 48, "daylight_through_a_10_nm_film_percent": 27, "width_of_hyperbolic_range_eV": 0.0, "absorption_of_a_small_sphere_in_water_um2_per_um3": {"400 to 700 nm": 14, "700 to 1350 nm": 8.3}, "mean_interband_ε2_from_800_to_2500_nm": 21}, "structure": {"cell": {"a": 4.742, "b": 9.986, "c": 12.946}, "sites": [["Ca", "2a", 0, 0, 0], ["Ca", "8l", 0, 0.3117, 0.1463], ["Cu", "4j", 0.5, 0, 0.1576], ["Sn", "2c", 0.5, 0.5, 0], ["Sn", "4h", 0, 0.3088, 0.5], ["Sn", "4i", 0, 0, 0.2542]], "relaxed_in": "r²SCAN", "starting_structure": "a calculated one from the Alexandria database"}, "ground_state": {"method": "r²SCAN", "program": "dft", "energy_above_hull_meV_per_atom": 72, "magnetic_order": "none"}, "notes_on_the_results": {"notes": ["The free electrons' plasma energy is 3.60 eV (3.5 along a, 3.6 along b and 3.7 along c). The mean ε₁ first rises through zero at 1.54 eV, but with an ε₂ of 10 that is too damped to count as a plasmon. The lowest zero that is sharp, or has little loss, is the plasmon at 12.57 eV.", "Up to 8 eV, the mean ε₂ of the transitions between bands has a local peak of 18 at 2.6 eV. It is already over 1 at 0.3 eV, the lowest energy that is looked at, so no onset is given. A clear window, in which it stays under 1 just above the plasmon, is looked for only where the plasmon lies under 5 eV.", "At 633 nm, depending on the polarisation, it reflects 42% along a, 46% along b and 45% along c, a contrast of 4 points.", "The absorption of a small sphere of it in water has no strong, clear peak between 0.5 and 5 eV, but rises to 99 μm² per μm³ by 5 eV. The sphere's plasmon needs ε₁ near −3.5 and a small ε₂.", "From 2.34 eV to 3.14 eV, ε₁ is negative for one polarisation and positive for another, and that is the widest of several such stretches. But to count as hyperbolic it has to be larger in size than ε₂ in both, and no such range is 0.05 eV wide. Within that stretch it comes nearest at 2.84 eV, where ε is 4.0 + 15i along a, −2.8 + 14i along b and −5.4 + 15i along c.", "The remaining notes are on the crystal's structure and ground state.", "The crystal's relaxation began in space group C2/m with 12 atoms in the primitive cell, and ended within 0.03 Å of the higher symmetry of space group Immm."]}, "run_times": {"this_property": ["r²SCAN single point with independent-particle optics (12 atoms, 225 k-points, 190 bands, k·p interpolation between the k-points): 61 s on 16 vCPUs (AMD EPYC)."]}}